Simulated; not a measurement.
{"formula": "K4CrO5", "space_group": "I4", "property": "spin–orbit splittings at the band edges", "method": {"name": "r²SCAN with spin–orbit coupling", "program": "dft", "known_error": "In our tests on 11 semiconductors with no atom heavier than tellurium, r²SCAN's split-off energies were typically 5% under the measured ones (in Carrier and Wei, arXiv:cond-mat/0403409), while its gaps are usually too narrow, and its spin splittings have had only one test against measurement (Sakano et al., arXiv:1205.3005)."}, "notes": ["The bands, and so the gap, were made self-consistent with spin–orbit coupling, with no atom moved.", "Coordinates of k are in the reciprocal axes of the conventional cell.", "The remaining notes are on the crystal's structure and ground state.", "The gap in r²SCAN is typically 20 to 30% too narrow, by our tests."], "values": {"r²SCAN_gap_without_the_coupling_eV": 1.5, "r²SCAN_gap_with_the_coupling_eV": 1.5, "valence_top_at": "near k = (0.67, 0, 0)", "conduction_bottom_at": "near k = (0.04, 0.5, 0.46)", "valence_spin_splitting_meV": 2, "conduction_spin_splitting_meV": 2, "conduction_spin_splitting_coefficient_α_eV_Å": "under 0.05"}, "structure": {"cell": {"a": 7.848, "c": 5.413}, "sites": [["K", "8c", 0.1011, 0.2978, 0], ["Cr", "2a", 0, 0, 0.4404], ["O", "2a", 0, 0, 0.1335], ["O", "8c", 0.0685, 0.2121, 0.5148]], "relaxed_in": "r²SCAN", "starting_structure": "a calculated one from the Alexandria database"}, "ground_state": {"method": "r²SCAN", "program": "dft", "energy_above_hull_meV_per_atom": 92, "magnetic_order": "none"}, "notes_on_the_results": {"notes": ["Without the coupling, neither edge is a threefold level that lies clear of the other bands, so no split-off energy is given.", "Spins at the valence edge: the band's two branches lie 1.6 meV apart. The edge is a valley away from the k-points at which time reversal makes them meet, so it has no linear coefficient.", "Spins at the conduction edge: the band's two branches lie 2.2 meV apart. The edge lies 0.059 Å⁻¹ from the zone-boundary point k = (0.5, 0, 0.5), where time reversal makes them meet, and under 1 meV lower than the band there. Near that point they have no splitting that is linear in k, or one with a coefficient under 0.05 eV Å. The fit gives about 0.023, which is too small to be resolved here."]}, "run_times": {"this_property": ["r²SCAN+SOC single point with band energies (10 atoms, 48 k-points, with a search for the band edges over many further k-points): 22 s on 16 vCPUs (Intel Xeon)."]}}